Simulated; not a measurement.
{"formula": "Nb2O5", "space_group": "C2/c", "property": "Seebeck coefficient against doping and temperature", "of": {"carriers": "electrons"}, "method": {"name": "Boltzmann equation at a constant relaxation time, on r²SCAN's bands with spin–orbit coupling", "program": "The DFT code and BoltzTraP2 26.3.1", "known_error": "In our only tests with gaps over 1 eV in r²SCAN, on three oxides and TiCoSb, whose gaps reach 2.2 eV, it fell short of all 14 measured coefficients, typically by a third."}, "notes": ["BoltzTraP2 interpolated the bands from 332 k-points that symmetry leaves distinct, and misses further points near the edges by about 2 meV.", "Each mass is that of one parabolic band with as many electrons and the same conductivity or Seebeck coefficient.", "The values without an axis are for grains of all orientations side by side. In so low a symmetry the axes are the conductivity's principal ones, which are found anew at each doping and temperature.", "While one sign of carrier conducts, the coefficient depends on how the relaxation time changes with energy, and not on its length. The second set of values has scattering in proportion to the density of states, which in doped crystals missed measurements by more, nearly always falling short, and sometimes had the wrong sign.", "Doping only moves the Fermi level in the static crystal's bands, which is crude at 10²¹ per cm³. Phonon drag and polarons are left out, and whether the crystal can be so doped or so heated isn't calculated.", "The remaining notes are on the crystal's structure and ground state.", "In a wide-gap oxide of Ti, V, Nb, Ta, Mo or W, the gap in r²SCAN is typically 0 to 15% below the measured edge of absorption, by our tests."], "caution": "Some of these results are doubtful; see the notes after them.", "values": {"net_doping_per_cm3": [1e+18, 1e+19, 1e+20, 1e+21], "seebeck_coefficient_microvolt_per_K": {"300 K": [-630, -432, -240, -93], "600 K": [-738, -540, -344, -168], "900 K": [-796, -598, -401, -212]}, "seebeck_coefficient_with_scattering_by_density_of_states_microvolt_per_K": {"300 K": [-567, -370, -181, -23], "600 K": [-662, -464, -269, -97], "900 K": [-727, -529, -333, -152]}, "seebeck_coefficient_by_axis_microvolt_per_K": {"best conducting": {"300 K": [-628, -430, -237, -84], "600 K": [-731, -532, -337, -162], "900 K": [-792, -593, -396, -209]}, "second": {"300 K": [-632, -434, -243, -107], "600 K": [-747, -548, -353, -176], "900 K": [-800, -602, -404, -214]}, "third": {"300 K": [-640, -442, -252, -119], "600 K": [-757, -559, -363, -183], "900 K": [-809, -610, -413, -220]}}, "conductivity_over_relaxation_time_1e18_per_ohm_m_s": {"300 K": [0.019, 0.19, 1.9, 15], "600 K": [0.015, 0.15, 1.5, 13], "900 K": [0.012, 0.12, 1.2, 11]}, "conductivity_over_relaxation_time_by_axis_1e18_per_ohm_m_s": {"best conducting": {"300 K": [0.041, 0.41, 4.0, 30], "600 K": [0.03, 0.3, 3.0, 25], "900 K": [0.024, 0.24, 2.4, 22]}, "second": {"300 K": [0.0098, 0.097, 0.95, 8.1], "600 K": [0.008, 0.08, 0.79, 7.2], "900 K": [0.0068, 0.068, 0.68, 6.4]}, "third": {"300 K": [0.0079, 0.079, 0.78, 7.3], "600 K": [0.0071, 0.071, 0.71, 6.7], "900 K": [0.0063, 0.063, 0.63, 6.0]}}, "fermi_level_above_the_conduction_band_bottom_eV": {"300 K": [-0.12, -0.06, 0.0, 0.1], "600 K": [-0.31, -0.2, -0.07, 0.07], "900 K": [-0.53, -0.35, -0.17, 0.02]}, "conductivity_mass_in_electron_masses": {"300 K": [1.4, 1.5, 1.5, 1.9], "600 K": [1.9, 1.9, 1.9, 2.2], "900 K": [2.3, 2.3, 2.3, 2.5]}, "seebeck_mass_in_electron_masses": {"300 K": [2.9, 2.9, 2.9, 3.3], "600 K": [3.3, 3.3, 3.3, 3.6], "900 K": [3.5, 3.5, 3.5, 3.6]}, "highest_power_factor_over_relaxation_time_1e10_W_per_m_K2_s": {"300 K": 14, "600 K": 37, "900 K": 51}, "doping_at_that_power_factor_per_cm3": {"300 K": 4e+20, "600 K": 1e+21, "900 K": 1e+21}, "seebeck_coefficient_at_that_power_factor_microvolt_per_K": {"300 K": -139, "600 K": -168, "900 K": -212}, "gap_of_these_bands_eV": 3.05}, "structure": {"cell": {"a": 12.795, "b": 4.893, "c": 5.578, "beta": 104.56}, "sites": [["Nb", "8f", 0.1403, 0.2423, 0.251], ["O", "4e", 0, 0.1057, 0.25], ["O", "8f", 0.1099, 0.4453, 0.9733], ["O", "8f", 0.2055, 0.07, 0.628]], "relaxed_in": "r²SCAN", "starting_structure": "a measured one from the Crystallography Open Database"}, "ground_state": {"method": "r²SCAN", "program": "dft", "energy_above_hull_meV_per_atom": 0, "magnetic_order": "none"}, "notes_on_the_results": {"notes": ["The bands have a gap of 3.05 eV, against a gap of 3.05 eV without spin–orbit coupling.", "Within 0.3 eV of their bottom, the conduction bands have minima at a point near k = (0.76, 0, −0.36) (2 valleys) and at the zone-boundary point k = (0.5, 0.5, 0) (one valley, 0.14 eV higher). Here k is in the reciprocal axes of the conventional cell. Valleys with a barrier of under 15 meV between them count as one.", "The highest power factor is sought among the dopings of 10¹⁷ to 10²¹ per cm³ that give the coefficient the carriers' own sign, and leave the Fermi level within 0.5 eV of the gap. At 600 and 900 K it is still rising at one of those limits."]}, "run_times": {"this_property": ["r²SCAN+SOC single point with band energies, 3 runs (14 atoms, 60 k-points): from 31 s (bands at 69 k-points) to 2.5 min (bands at 231 k-points) on 16 vCPUs, summing to 4.3 min.", "BoltzTraP2, band interpolation and Boltzmann transport (14 atoms, 14 bands, 332 irreducible k-points): 9 s on 4 vCPUs (Intel Xeon).", "BoltzTraP2, band interpolation and search for valleys (14 atoms, 14 bands, 332 irreducible k-points): 4 s on 4 vCPUs (Intel Xeon).", "Together these used 70 vCPU-minutes."]}}